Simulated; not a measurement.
{"formula": "YbRhGe", "space_group": "Pnma", "property": "electric field gradients and quadrupole couplings", "method": {"name": "r²SCAN", "program": "dft", "known_error": "In our tests on 74 crystals, 83 quadrupole couplings of various elements lay typically 10% from the measured ones, and within 25% four times in five, though small ones can be far off."}, "notes": ["The gradients are for atoms at rest. Vzz is the tensor's principal value of largest size. A coupling is the size of eQVzz/h, for the isotope's tabulated quadrupole moment Q (Stone, IAEA, INDC(NDS)-0833, 2021).", "Spin–orbit coupling is left out, which can move the gradients at and beside Yb. In our tests it moved some heavy elements' by next to nothing, and Bi's in Bi₂Se₃ by over half.", "The remaining notes are on the crystal's structure and ground state.", "r²SCAN binds trivalent Yb too weakly, by about 0.6 eV for each Yb atom beyond its usual error, and divalent YbCl₂ by 0.4, in our tests against measurement. It also puts Yb's filled 4f levels too high, which narrows the gap of a compound of divalent Yb or closes it."], "caution": "Some of these results are doubtful; see the notes after them.", "structure": {"cell": {"a": 7.027, "b": 4.304, "c": 7.299}, "sites": [["Yb", "4c", -0.0002, 0.25, 0.1876], ["Rh", "4c", 0.3485, 0.25, 0.9327], ["Ge", "4c", 0.204, 0.25, 0.6071]], "relaxed_in": "r²SCAN", "starting_structure": "a calculated one from the Materials Project"}, "values": {"sites": {"Yb": {"Vzz_1e21_V_per_m2": null}, "Rh": {"Vzz_1e21_V_per_m2": 3.28, "asymmetry": 0.9}, "Ge": {"Vzz_1e21_V_per_m2": 4.56, "asymmetry": 0.04, "Vzz_axis": "at 61° to its shortest bond (to Rh)", "isotope": "73Ge", "quadrupole_coupling_size_MHz": 21.6, "highest_NQR_line_MHz": 3.6}}}, "ground_state": {"method": "r²SCAN", "program": "dft", "energy_above_hull_meV_per_atom": 0, "magnetic_order": "none"}, "notes_on_the_results": {"notes": ["In 10²¹ V/m², Vzz comes out as +5.39 (asymmetry 0.72) at Yb. That isn't given as a value, since the f shell may be partly filled, and this calculation can't be relied on for which of its orbitals are filled.", "Among the atoms of Ge, Vzz lies along 2 different directions.", "By Löwdin's projections, Ge's p orbital along the axis of Vzz holds 0.92 electrons, and the two across it 0.97 each on average. These counts move charge from anions to cations, so they compare only between sites with like neighbours, and to about 0.03 electron. In our tests an imbalance of under 0.2 electron followed the gradient poorly.", "At Rh, a coarser mesh of k-points may change the gradient by up to a quarter, or by 0.04 × 10²¹ V/m² where it is small.", "Where the asymmetry is near 1, Vzz's sign and axis say little.", "The remaining notes are on the crystal's structure and ground state.", "Spin–orbit coupling takes the ground state's density of states at the Fermi level from 1.06 to 2.87 per eV per atom. So large a change may come from a sharp peak, and is then unreliable."]}, "run_times": {"this_property": ["r²SCAN single point with electric field gradients (12 atoms, 840 k-points): 48 s on 16 vCPUs (AMD EPYC).", "r²SCAN single point with electric field gradients (12 atoms, 400 k-points): 67 s on 4 vCPUs (AMD EPYC).", "r²SCAN single point (12 atoms, 384 k-points): 93 s on 4 vCPUs (AMD EPYC).", "Together these used 23 vCPU-minutes."]}}